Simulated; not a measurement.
{"formula": "Pb7Br2F12", "space_group": "P-6", "property": "band gap under pressure", "method": {"name": "r²SCAN, from cells of slightly less and more volume with the shape and atoms relaxed, at 0 K", "program": "dft", "known_error": "In our tests of r²SCAN on nine mostly stiff crystals without moments, the gap's dE/d ln V was on average 1.0 eV from the measured one and its dE/dP 7 meV per GPa, though a soft crystal's error per GPa can be many times that."}, "notes": ["The slopes leave out spin–orbit coupling, which can change them.", "The remaining notes are on the crystal's structure and ground state.", "Without spin–orbit coupling, the gap in r²SCAN of a halide of Tl or Pb is typically about 10% too narrow.", "With spin–orbit coupling a gap in r²SCAN is usually too narrow, so it needn't be nearer the real one than the gap without."], "caution": "Some of these results are doubtful; see the notes after them.", "structure": {"cell": {"a": 10.349, "c": 4.011}, "sites": [["Pb", "1a", 0, 0, 0], ["Pb", "3j", 0.4099, 0.0993, 0], ["Pb", "3k", 0.1062, 0.7133, 0.5], ["Br", "1c", "1/3", "2/3", 0], ["Br", "1f", "2/3", "1/3", 0.5], ["F", "3j", 0.1165, 0.276, 0], ["F", "3j", 0.4337, 0.3852, 0], ["F", "3k", 0.0402, 0.4247, 0.5], ["F", "3k", 0.2049, 0.1267, 0.5]], "relaxed_in": "r²SCAN", "starting_structure": "a measured one from the Crystallography Open Database"}, "values": {"gap_slope_with_pressure_meV_per_GPa": null, "gap_slope_with_log_volume_eV": null, "least_direct_gap_slope_with_log_volume_eV": null, "hydrostatic_bulk_modulus_GPa": 48.5}, "ground_state": {"method": "r²SCAN", "program": "dft", "energy_above_hull_meV_per_atom": 0, "band_gap_eV": 4.53, "band_gap_with_spin_orbit_eV": 4.01, "magnetic_order": "none"}, "notes_on_the_results": {"notes": ["With 2% less and more volume (steps of 0.02 in ln V), and the shape and atoms relaxed, the pressure changes by +1.07 and −0.87 GPa, which is a bulk modulus of 48.5 GPa. Each 1% of volume changes a by 0.35% and c by 0.31%.", "The r²SCAN gap changes by +10 meV when squeezed and by −18 meV when stretched. Those make no single slope. The squeezed side alone gives a dE/d ln V of −0.50 eV and the stretched side −0.91, and neither counts as a result.", "The least direct gap changes by −9 meV when squeezed and by −42 meV when stretched. Those make no single slope. The squeezed side alone gives a dE/d ln V of 0.45 eV and the stretched side −2.11, and neither counts as a result.", "Its elastic constants didn't settle whether the structure is mechanically stable, and these results are for it with its symmetry kept."]}, "run_times": {"this_property": ["r²SCAN relaxation in a fixed cell, 5 runs (21 atoms, 144 k-points): from 13 s (1 step) to 37 s (5 steps) on 16 vCPUs, summing to 2.3 min.", "r²SCAN single point with band energies, 3 runs (21 atoms, 54 k-points): from 14 s (bands at 32 k-points) to 20 s (bands at 35 k-points) on 16 vCPUs, summing to 51 s.", "Together these used 50 vCPU-minutes."]}}